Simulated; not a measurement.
{"material": "amorphous Si₈₄Zn₁₆ oxide", "family": "silicate glasses and oxynitrides", "design": {"base": "Si", "second": "Zn", "second_percent": 16, "third": null, "third_percent": 0, "fourth": null, "fourth_percent": 0, "nitrogen": 0}, "nominal_atomic_percent": {"O": 64.79, "Si": 29.58, "Zn": 5.63}, "method": "One cell of this glass, which learned potentials quenched from the melt and DFT then relaxed. One cell's values scatter about the glass's. Springs kept the hot anions from pairing. So fast a quench leaves more disorder than a real glass has, and the composition may really crystallise or unmix. VASP then calculated the cells in r²SCAN+rVV10 at one k-point, without spin. A cell counts as relaxed if no force is over 0.15 eV/Å. A learned potential proposes how the ions follow a strain or a field, and directions in which it slides are pinned. That can leave one cell's modulus a fifth too high. The moduli are Voigt's averages, an upper bound. Neighbours are counted within 1.32 times the cation's usual distance to its three nearest anions, and their means are over the cations. The mean bond length averages each kind of bond's median. The formation energy is from the elements' crystals and molecules, whose runs had their own cutoff and k-meshes, with no correction. The electrons' responses are plain r²SCAN's. The spectrum is of independent electrons on a finer mesh, with the empty bands raised by HSE06's shift. Tauc's line is fitted where α is 30,000 to 200,000 per cm, and no gap is given where it ends well below the cells' lowest transitions. The index is at 633 nm, from ε∞ in a finite field, with that spectrum's dispersion.", "check_against_measurements": {"summary": "Against measurements on dense films and bulk glasses of oxides and oxynitrides, this method's mean error, and its root-mean-square error in a change, were: density 1% low and 5% (45 cases); Young's modulus 18% low and 21% (29 cases); index 1% high and 3% (34 cases); dielectric constant κ 3% low and 37% (76 cases); Tauc gap 13% low and 23% (31 cases, and 1 with no value). Over amorphous materials of all sorts, they were 1% high and 2% for 50 bond lengths, and 1% high and 13% for 53 coordination numbers. No formation energy or thermal conductivity was compared.", "properties": {"density": {"bar": "met", "least_change_taken_as_resolved": "12%"}, "Young's modulus": {"bar": "missed, with an error in a change of 21% (23% among films), against a bar of 11% and 64% for predicting no change", "least_change_taken_as_resolved": "26%"}, "refractive index": {"bar": "missed, with an error in a change of 4.1% among films, against a bar of 3.5% and 19% for predicting no change", "least_change_taken_as_resolved": "7%"}, "dielectric constant κ": {"bar": "missed, with an error in a change of 37% (45% among films), against a bar of 15% and 90% for predicting no change", "least_change_taken_as_resolved": "57%"}, "Tauc gap": {"bar": "missed, with an error in a change of 23%, against a bar of 9% and 39% for predicting no change", "least_change_taken_as_resolved": "26%"}, "mean bond length": {"bar": "missed, with an error in a change of 2.7% among films, against a bar of 2% and 22% for predicting no change", "least_change_taken_as_resolved": "4%"}, "mean coordination number": {"bar": "missed, with an error in a change of 13% (15% among films), against a bar of 10% and 69% for predicting no change", "least_change_taken_as_resolved": "17%"}}}, "atoms_in_the_cell": {"O": 65, "Si": 30, "Zn": 5}, "density_g_per_cm3": 2.541, "youngs_modulus_gpa": 71.543, "mean_coordination": 3.943, "mean_bond_length_angstrom": 1.656, "formation_energy_ev_per_atom": -2.847, "bulk_modulus_gpa": 36.107, "shear_modulus_gpa": 30.58, "failures": [], "structure_from_the_learned_potential": {"cubic_cell_side_angstrom": 11.432, "positions_angstrom": {"O": [[7.478, 1.149, 1.017], [10.958, 1.608, 7.402], [10.376, 0.295, 5.228], [11.161, 4.599, 10.86], [4.261, 5.295, 4.351], [6.614, 6.214, 6.545], [2.432, 5.143, 6.398], [8.748, 8.121, 10.829], [1.626, 3.03, 7.804], [11.104, 9.623, 6.539], [4.653, 9.259, 0.294], [4.436, 6.391, 8.037], [7.636, 5.676, 10.793], [7.721, 0.078, 3.528], [3.15, 3.044, 5.002], [2.235, 8.569, 1.204], [11.16, 8.92, 0.613], [3.547, 10.558, 2.236], [7.602, 2.56, 3.248], [2.448, 6.941, 3.665], [7.587, 4.372, 4.972], [9.36, 10.163, 2.054], [9.278, 9.516, 4.572], [10.528, 9.057, 9.057], [11.285, 3.107, 1.62], [3.751, 5.671, 1.729], [6.963, 3.143, 10.822], [5.106, 4.804, 11.088], [7.801, 0.987, 9.773], [7.092, 7.21, 1.358], [0.47, 9.96, 4.003], [1.587, 8.728, 8.186], [4.893, 4.206, 6.626], [7.095, 9.131, 3.082], [4.064, 9.003, 9.14], [9.446, 2.521, 11.279], [11.085, 7.162, 7.367], [0.705, 2.281, 3.999], [9.919, 3.752, 3.77], [6.162, 0.019, 7.864], [8.709, 0.323, 7.342], [1.791, 1.07, 6.112], [3.767, 7.003, 10.794], [2.424, 4.786, 11.111], [7.397, 6.744, 4.005], [0.357, 6.928, 2.122], [0.936, 4.755, 3.41], [2.568, 10.715, 11.109], [9.16, 6.212, 5.901], [0.58, 2.228, 10.62], [1.347, 5.451, 8.813], [2.761, 0.905, 3.617], [8.01, 9.931, 9.052], [5.401, 1.04, 2.685], [8.904, 2.319, 5.706], [9.697, 10.636, 10.943], [0.035, 6.762, 4.792], [0.924, 6.926, 10.946], [6.36, 4.681, 8.726], [1.644, 0.429, 8.684], [4.703, 10.911, 4.713], [11.33, 4.758, 6.626], [5.046, 7.474, 3.079], [6.247, 7.814, 10.298], [0.183, 0.001, 1.236]], "Si": [[3.684, 4.446, 5.6], [3.236, 9.795, 0.837], [4.723, 8.283, 10.422], [3.78, 5.562, 0.113], [7.962, 1.919, 11.08], [1.071, 5.391, 10.436], [0.835, 7.815, 0.863], [9.238, 9.406, 9.955], [7.455, 7.226, 11.205], [8.525, 3.208, 4.415], [4.23, 0.121, 3.339], [7.637, 11.422, 8.509], [1.138, 1.483, 7.58], [1.305, 4.563, 7.438], [8.39, 10.05, 3.326], [0.939, 6.375, 3.518], [10.463, 10.333, 0.911], [3.882, 6.354, 3.187], [6.518, 4.59, 10.328], [7.669, 5.921, 5.367], [9.743, 1.15, 6.437], [0.007, 8.668, 7.788], [10.727, 10.148, 5.058], [6.652, 7.602, 2.866], [5.562, 5.418, 7.518], [10.736, 6.204, 6.132], [11.395, 3.488, 3.166], [2.086, 1.886, 4.758], [10.964, 3.072, 0.013], [7.039, 1.207, 2.577]], "Zn": [[5.532, 11.216, 6.243], [1.237, 0.596, 10.928], [2.6, 10.257, 9.081], [2.991, 7.454, 8.239], [1.149, 11.242, 2.874]]}}, "structure_relaxed_by_dft": {"cubic_cell_side_angstrom": 11.303, "positions_angstrom": {"O": [[7.4, 0.966, 1.025], [10.807, 1.559, 7.315], [10.263, 0.276, 5.103], [10.962, 4.565, 10.682], [4.254, 5.297, 4.305], [6.488, 6.137, 6.537], [2.417, 5.096, 6.292], [8.692, 8.007, 10.737], [1.62, 2.986, 7.706], [10.982, 9.541, 6.507], [4.684, 9.135, 0.237], [4.35, 6.145, 8.09], [7.639, 5.512, 10.672], [7.566, 0.1, 3.634], [3.138, 3.001, 4.882], [2.227, 8.472, 1.173], [11.008, 8.896, 0.65], [3.525, 10.434, 2.165], [7.571, 2.56, 3.106], [2.421, 6.98, 3.695], [7.407, 4.346, 4.851], [9.356, 10.287, 2.162], [9.154, 9.35, 4.561], [10.499, 9.059, 9.053], [11.212, 3.145, 1.587], [3.647, 5.655, 1.728], [6.834, 3.02, 10.848], [5.058, 4.773, 10.999], [7.705, 0.973, 9.624], [7.006, 7.033, 1.335], [0.498, 9.745, 3.961], [1.603, 8.586, 8.072], [4.858, 4.071, 6.541], [7.068, 9.082, 2.88], [4.118, 8.866, 8.927], [9.34, 2.426, 11.203], [10.834, 7.094, 7.39], [0.651, 2.314, 3.989], [9.794, 3.858, 3.689], [6.017, 11.266, 7.805], [8.53, 0.311, 7.163], [1.772, 1.026, 6.025], [3.692, 6.945, 10.647], [2.354, 4.733, 10.994], [7.257, 6.777, 4.017], [0.32, 6.902, 2.135], [0.967, 4.776, 3.425], [2.604, 10.574, 10.908], [9.003, 6.11, 5.856], [0.585, 2.229, 10.448], [1.346, 5.428, 8.691], [2.7, 0.879, 3.548], [7.937, 9.784, 8.928], [5.318, 1.08, 2.685], [8.827, 2.343, 5.582], [9.508, 10.583, 10.88], [0.01, 6.774, 4.816], [0.854, 6.883, 10.815], [6.329, 4.474, 8.658], [1.642, 0.392, 8.578], [4.615, 10.697, 4.64], [11.182, 4.704, 6.555], [4.962, 7.501, 3.006], [6.223, 7.603, 10.121], [0.274, 0.083, 1.19]], "Si": [[3.671, 4.387, 5.506], [3.257, 9.66, 0.77], [4.726, 8.151, 10.233], [3.711, 5.514, 0.117], [7.868, 1.804, 10.993], [1.015, 5.353, 10.303], [0.796, 7.768, 0.862], [9.148, 9.324, 9.889], [7.423, 7.062, 11.068], [8.422, 3.238, 4.305], [4.17, 0.11, 3.292], [7.521, 11.263, 8.381], [1.117, 1.445, 7.484], [1.298, 4.513, 7.336], [8.309, 9.99, 3.336], [0.92, 6.394, 3.541], [10.366, 10.337, 0.931], [3.823, 6.366, 3.166], [6.466, 4.455, 10.267], [7.51, 5.874, 5.324], [9.611, 1.135, 6.305], [0.011, 8.583, 7.752], [10.621, 9.991, 5.001], [6.57, 7.562, 2.798], [5.501, 5.247, 7.494], [10.564, 6.155, 6.118], [11.279, 3.532, 3.133], [2.038, 1.867, 4.681], [10.836, 3.042, 11.302], [6.955, 1.176, 2.571]], "Zn": [[5.438, 11.002, 6.169], [1.311, 0.614, 10.727], [2.648, 10.108, 8.91], [2.945, 7.275, 8.148], [1.207, 10.984, 2.805]]}}, "run_times": ["melt and quench on the learned potential PET-MAD-S 1.6 (with VASP's single points, to correct its pressure), 4 runs (100 to 102 atoms): 5,287 to 7,011 s each on 4 vCPUs (AMD EPYC).", "r²SCAN+rVV10 relaxation in VASP, 6 runs (99 to 102 atoms): 599 to 2,643 s each on 16 vCPUs (AMD EPYC, Intel Xeon).", "r²SCAN response to a field in VASP, 4 runs (99 to 102 atoms): 860 to 1,718 s each on 16 vCPUs (AMD EPYC, Intel Xeon).", "r²SCAN response to a field in VASP (again, by damped steps, as the Born charges had missed their sum rule), 2 runs (100 to 102 atoms): 1,259 to 1,748 s each on 16 vCPUs (Intel Xeon).", "r²SCAN+rVV10 force constants in VASP, 4 runs (99 to 102 atoms): 790 to 2,014 s each on 16 vCPUs (AMD EPYC, Intel Xeon).", "r²SCAN+rVV10 elastic constants in VASP, 6 runs (99 to 102 atoms): 1,407 to 2,303 s each on 16 vCPUs (AMD EPYC, Intel Xeon).", "HSE06 levels in VASP, 4 runs (99 to 102 atoms): 138 to 295 s each on 16 vCPUs (AMD EPYC, Intel Xeon).", "r²SCAN optical spectrum in VASP, 4 runs (99 to 102 atoms): 391 to 714 s each on 16 vCPUs (AMD EPYC, Intel Xeon).", "melt and quench on the learned potential PET-MAD-S 1.6, 2 runs (99 atoms): 6,612 to 10,519 s each on 4 vCPUs (AMD EPYC)."]}